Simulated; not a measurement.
{"defect": "C in place of O", "place": "1.4 Å from the electrode's outer plane at interface 1", "stack": "orthorhombic Hf₀.₅Zr₀.₅O₂ between TiN(111) electrodes", "series": ["C in place of O, in a stack of orthorhombic Hf₀.₅Zr₀.₅O₂ between TiN(111) electrodes, by its depth", "Impurities in place of O at interface 1, in a stack of orthorhombic Hf₀.₅Zr₀.₅O₂ between TiN(111) electrodes, by the element", "C in place of O at the interface, for orthorhombic Hf₀.₅Zr₀.₅O₂ between electrodes, by the electrode"], "model": "The clean cell has 356 atoms and an area of 160 Å², with sides of 15.2 and 10.5 Å. It repeats the electrode and the oxide with no vacuum, so it's a shorted capacitor with two interfaces, whose outer planes of metal are 17.9 Å apart. The electrode is 7 atomic planes of rock-salt TiN(111), ending in Ti. It's strained by +1.6% and +1.3% in the plane, to fit the oxide, which has r²SCAN's lattice. The oxide has its exact formula, with no further oxygen for the electrode. Its interior is polarised across the layers, from interface 2 towards interface 1, and its planes of Hf and Zr alternate. From interface 1 to 2, its planes of 12 cations have 12, 24, 24, 24, 24, 24 and 12 O atoms before, between and after them. The learned potential PET-MAD annealed its faces from 2200 K, with springs that kept the electrode whole and the layers from mixing. r²SCAN took the lowest of 3 such stacks, tried 28 local disturbances on it (none of the last round lowered it by over 0.06 eV), and relaxed its atoms and period. It is one model, and a real interface has many structures.", "method": "Plane-wave PAW DFT, with waves that fade out about a cutoff of 510 eV and end at 561, a shifted 2×2×1 k-mesh and 0.2 eV of Gaussian smearing, extrapolated to none. The meta-GGA r²SCAN relaxed all the atoms. The screened hybrid HSE06, the meta-GGA LAK and the GGA PBEsol are single points on its structures. Each functional's last run had a search for lower electronic states, and a free spin unless a note says otherwise. A hybrid gives the oxide the widest gap of these, and is the least suited to the metal. The learned potential PET-MAD relaxed 21 starts at this site. r²SCAN relaxed 2 of the resulting forms. Before r²SCAN's lowest form was chosen, another learned potential relaxed 64 distortions of the best so far, and r²SCAN relaxed 3 of the new forms that it gave. The lattice is the clean stack's. Every formation energy includes r²SCAN's step to a 4×4×1 mesh, which is −0.01 eV. The oxide's band edges are its bulk's in the same functional, lined up by the potential at its inner atoms. The cell is neutral, so any charge on the defect comes from the electrodes, whose Fermi level sets it. Every value is for this cell's 6.3 × 10¹³ defects per cm², with no correction to a lone defect. Inside the oxide that density favours smaller charges, lowers a positive defect's levels and raises a negative one's. No value has vibrations or temperature.", "known_errors": "Against 10 measured barriers for electrons, in stacks with stoichiometric interfaces, HSE06 was 1.34 eV off on average (42% of their size), mostly too low. That failed our check, as it did no better between like cases than predicting no change. Against 8 measured barriers for electrons, in stacks with oxidised interfaces, HSE06 was 0.80 eV off on average (25% of their size), mostly too low. That failed our check, as it did no better between like cases than predicting no change. A defect's shift of the barrier had the measured sign in 9 of 9 cases in HSE06, as a median over sites, though 7 of those medians were under 0.1 eV. No formation energy or size of a shift was checked. Where this model's barriers differ from a real gate's, a defect inside the oxide can take another charge there, and its energy differs by about its charge times that. In r²SCAN, doubling the cell's area (at one k-point) lowered the formation energies of charged defects inside the oxide by 0.07 to 0.21 eV in HfO₂ (four cases, averaging 3.5% of their mean size) and by 0.4 to 0.5 eV in SiO₂ (three, 23%). It moved two in amorphous Al₂O₃ by −0.1 and +0.7 eV, the second of which had rebuilt the small cell's glass, and two at an interface by up to 0.06 eV. A harder search, from other random starts, agreed within 0.02 eV in 22 of 23 sampled cases, and lowered one O vacancy in a glass by 1.4 eV (23%). Both used only PET-MAD. Further starts from another learned potential lowered 5 of 50 cases by over 0.1 eV, by a median of 0.4 eV (19%) and up to 4.8, and the method says whether this case had those. No search annealed, so a lower form can still be missed, above all in a glass.", "notes": ["In HSE06, LAK, r²SCAN and PBEsol the oxide's inner atoms hold a little charge at the Fermi level, in the tails of the electrode's states or in states of their own.", "With a free spin HSE06 makes a false magnet of this electrode (0.10 μB on its average atom), so its values here have no spin.", "In LAK the spins of far atoms differ from the clean stack's, which adds noise to that energy."], "conventions": "A formation energy exchanges atoms with graphite and O₂ molecules. A solid element has its r²SCAN structure and no spin. Edges and peaks count from the Fermi level, and the near atoms' places from the defect, with z rising through the oxide from interface 1 to 2. The barrier runs from the Fermi level to the oxide's conduction edge. The bands' shift fades towards a far electrode because the two are shorted. The barrier's shift follows that of the bands back to the nearer interface, and a positive one raises the electrode's effective work function. A peak is one in the density of Kohn–Sham states on the oxide's atoms near the defect, between −5 and +2.8 eV, and isn't a charge transition level. An orbital of both spins that lay wholly on those atoms would count as two states.", "the_site_in_the_clean_stack_in_r²SCAN": [{"atom": "O142", "bonds_angstrom": ["Zr 2.02", "Ti 2.06", "Ti 2.11", "Ti 2.12"], "bader_charge": -1.37}], "electron_barrier_of_the_clean_interface_eV": {"HSE06": 0.73, "LAK": 0.5, "r²SCAN": 0.49, "PBEsol": 0.39}, "agreement_of_the_functionals": {"formation_energy": "the same sign in all, with a spread of 0.16 eV, or 4% of its mean size", "shift_of_the_barrier": "within 0.02 eV of zero in all, with a spread of 0.01 eV"}, "relaxed_structure": {"r²SCAN": {"bonds_angstrom": {"C357": {"Ti129": 2.13, "Ti126": 2.14, "Zr153": 2.2, "Ti125": 2.21, "Zr154": 2.27}}, "largest_move_of_a_host_atom_angstrom": {"within 5 Å": 0.2, "beyond": 0.07}, "near_atoms_angstrom": {"C357": [0.0, 0.0, 0.0], "Ti129": [1.35, -0.85, -1.42], "Ti126": [-0.05, 1.66, -1.34], "Zr153": [0.54, -1.71, 1.26], "Ti125": [-1.57, -0.9, -1.26], "Zr154": [-1.62, 1.16, 1.08], "N109": [1.4, 0.89, -2.56], "O143": [1.52, -2.64, -0.3], "N108": [-0.12, -1.78, -2.51], "N105": [-1.66, 0.85, -2.48], "O141": [1.53, 2.7, -0.33], "O150": [-3.14, 0.06, -0.14], "O172": [2.36, -0.44, 2.16], "O178": [-0.32, 1.89, 2.73], "O177": [0.11, -0.89, 3.21], "O168": [-2.52, -0.32, 2.54], "Ti87": [-0.17, -0.01, -3.69]}}}, "other_minima_without_the_electronic_search": {"r²SCAN": [{"eV_higher": 0.59, "bonded_to": "three Ti and two Zr"}, {"eV_higher": 0.63, "bonded_to": "three Ti and two Zr"}, {"eV_higher": 1.04, "bonded_to": "three Ti and two Zr"}]}, "electrons": {"HSE06": {"oxide_edges_nearest_the_defect_in_the_clean_stack_eV": {"valence": -4.83, "conduction": 0.73}, "those_edges_as_the_layer_of_defects_shifts_them_eV": {"valence": -4.83, "conduction": 0.74}, "peaks_that_it_adds_in_that_gap": [{"eV": -3.68, "state": "filled", "states_on_the_near_atoms": 3.6, "mostly_on": ["C357"]}], "bader_electrons_gained_by_the_electrode": -0.26, "bader_charges": {"C357": -2.07, "Ti129": 1.66, "Ti126": 1.5, "Zr153": 1.99, "Ti125": 1.64, "Zr154": 1.7}, "their_changes_from_the_clean_stack": {"Ti129": 0.1, "Ti126": 0.26, "Zr153": 0.19, "Ti125": 0.36, "Zr154": 0.48}, "shift_of_the_oxide's_bands_eV_by_distance_from_that_interface": {"4 Å": 0.0, "7 Å": 0.0, "9 Å": 0.0, "12 Å": 0.0, "14 Å": 0.01}}, "LAK": {"oxide_edges_nearest_the_defect_in_the_clean_stack_eV": {"valence": -4.08, "conduction": 0.5}, "those_edges_as_the_layer_of_defects_shifts_them_eV": {"valence": -4.09, "conduction": 0.49}, "peaks_that_it_adds_in_that_gap": [{"eV": -3.22, "state": "filled", "states_on_the_near_atoms": 3.6, "mostly_on": ["C357"]}], "bader_electrons_gained_by_the_electrode": -0.41, "bader_charges": {"C357": -2.15, "Ti129": 1.71, "Ti126": 1.53, "Zr153": 1.98, "Ti125": 1.67, "Zr154": 1.73}, "their_changes_from_the_clean_stack": {"Ti129": 0.14, "Ti126": 0.28, "Zr153": 0.21, "Ti125": 0.4, "Zr154": 0.51}, "spin_on_the_near_atoms_muB": 0.0, "shift_of_the_oxide's_bands_eV_by_distance_from_that_interface": {"4 Å": -0.01, "7 Å": -0.01, "9 Å": -0.01, "12 Å": 0.0, "14 Å": 0.0}}, "r²SCAN": {"oxide_edges_nearest_the_defect_in_the_clean_stack_eV": {"valence": -3.97, "conduction": 0.49}, "those_edges_as_the_layer_of_defects_shifts_them_eV": {"valence": -3.96, "conduction": 0.49}, "peaks_that_it_adds_in_that_gap": [{"eV": -3.1, "state": "filled", "states_on_the_near_atoms": 3.6, "mostly_on": ["C357"]}], "bader_electrons_gained_by_the_electrode": -0.25, "bader_charges": {"C357": -2.03, "Ti129": 1.62, "Ti126": 1.48, "Zr153": 1.96, "Ti125": 1.6, "Zr154": 1.67}, "their_changes_from_the_clean_stack": {"Ti129": 0.09, "Ti126": 0.27, "Zr153": 0.2, "Ti125": 0.35, "Zr154": 0.47}, "spin_on_the_near_atoms_muB": 0.01, "shift_of_the_oxide's_bands_eV_by_distance_from_that_interface": {"4 Å": 0.0, "7 Å": 0.0, "9 Å": 0.0, "12 Å": 0.0, "14 Å": 0.0}}, "PBEsol": {"oxide_edges_nearest_the_defect_in_the_clean_stack_eV": {"valence": -3.49, "conduction": 0.39}, "those_edges_as_the_layer_of_defects_shifts_them_eV": {"valence": -3.48, "conduction": 0.39}, "peaks_that_it_adds_in_that_gap": [{"eV": -2.84, "state": "filled", "states_on_the_near_atoms": 3.4, "mostly_on": ["C357"]}], "bader_electrons_gained_by_the_electrode": -0.17, "bader_charges": {"C357": -1.89, "Ti129": 1.52, "Ti126": 1.4, "Zr153": 1.88, "Ti125": 1.49, "Zr154": 1.57}, "their_changes_from_the_clean_stack": {"Ti129": 0.05, "Ti126": 0.25, "Zr153": 0.17, "Ti125": 0.3, "Zr154": 0.43}, "spin_on_the_near_atoms_muB": 0.0, "shift_of_the_oxide's_bands_eV_by_distance_from_that_interface": {"4 Å": 0.0, "7 Å": -0.01, "9 Å": 0.0, "12 Å": 0.0, "14 Å": 0.0}}}, "run_times": ["search of the defect's forms with the learned potential PET-MAD (356 atoms): 350 s on 16 vCPUs (AMD EPYC).", "relaxation with r²SCAN (356 atoms): 15 s on one H200.", "single point with r²SCAN (356 atoms): 3,447 s on 32 vCPUs (AMD EPYC).", "relaxation with r²SCAN, 2 runs (356 atoms): 2,264 to 2,959 s each on 32 vCPUs (AMD EPYC, Intel Xeon).", "relaxations with a learned potential, and not DFT (356 atoms): 13 s on one shared H100.", "relaxation with r²SCAN, 3 runs (356 atoms): 77 to 99 s each on one H100.", "single point with r²SCAN, 2 runs (356 atoms): 118 to 136 s each on one H100.", "single point with r²SCAN (356 atoms): 243 s on one H200.", "single point with HSE06, 2 runs (356 atoms): 126 to 2,699 s each on one H200.", "single point with HSE06 (356 atoms): 149 s on one H100.", "single point with LAK (356 atoms): 6,548 s on 32 vCPUs (AMD EPYC).", "single point with LAK (356 atoms): 164 s on one H100.", "single point with PBEsol (356 atoms): 561 s on 32 vCPUs (AMD EPYC).", "single point with PBEsol (356 atoms): 45 s on one H100."]}